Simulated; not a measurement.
{"material": "amorphous Sb₁₅Se₅₄S₃₁", "nominal_atomic_percent": {"S": 31.0, "Sb": 15.0, "Se": 54.0}, "how_its_cells_were_made": "A learned potential (a NEP) cooled 6 melts of about 100 atoms (starting temperature 1200 K) at 0.7 K/ps, under 0.3 GPa, and another, PET-MAD, annealed them. VASP, in r²SCAN+rVV10 without spin, then relaxed each glass's atoms and volume at 0 K. The melts were cooled under a load, which was chosen to bring six trial glasses near their measured densities. So fast a quench leaves more disorder than a real glass has, and the composition may really crystallise or unmix.", "cell": "Number 3 of 6. One cell's values scatter about the glass's.", "atoms_in_the_cell": {"S": 31, "Sb": 14, "Se": 53}, "structure": {"method": "A learned potential's quench, last relaxed in r²SCAN+rVV10 by our DFT code.", "cubic_cell_side_angstrom": 14.143, "positions_angstrom": {"S": [[10.43, 2.98, 2.6], [8.38, 13.12, 9.44], [7.73, 10.93, 12.96], [5.22, 9.25, 2.43], [4.96, 13.28, 4.93], [0.88, 1.13, 11.29], [13.04, 4.78, 4.22], [2.57, 10.17, 4.52], [7.13, 2.25, 4.53], [1.12, 11.04, 0.79], [14.07, 6.33, 13.66], [7.25, 2.92, 0.32], [9.26, 5.25, 10.89], [5.97, 0.58, 1.91], [2.98, 10.85, 0.01], [11.05, 11.24, 10.43], [8.42, 7.71, 3.08], [10.81, 12.49, 0.51], [11.18, 0.05, 4.89], [7.31, 7.89, 8.65], [0.88, 0.31, 1.81], [4.65, 2.1, 12.5], [8.96, 9.41, 5.97], [0.37, 7.59, 3.84], [5.43, 8.4, 8.95], [3.93, 13.4, 8.06], [3.65, 10.87, 10.77], [11.83, 11.36, 6.84], [8.03, 1.33, 11.62], [6.76, 12.51, 13.87], [9.43, 5.65, 0.41]], "Sb": [[9.69, 13.02, 11.54], [8.26, 14.02, 1.12], [13.32, 13.16, 7.68], [0.17, 10.36, 5.15], [13.76, 6.37, 5.98], [8.35, 4.26, 2.15], [8.52, 2.08, 9.24], [11.33, 6.1, 1.98], [12.22, 9.22, 8.0], [7.37, 0.21, 5.95], [2.51, 11.38, 8.57], [11.16, 3.49, 5.09], [6.88, 9.01, 4.29], [6.53, 7.78, 0.87]], "Se": [[6.31, 1.56, 7.96], [3.12, 1.46, 13.96], [1.1, 12.68, 5.99], [8.48, 9.79, 8.01], [3.23, 12.29, 12.44], [3.78, 5.67, 1.97], [11.69, 0.14, 10.46], [5.71, 12.77, 3.0], [6.46, 12.03, 10.07], [11.43, 9.71, 11.99], [8.86, 2.94, 12.9], [3.05, 1.78, 5.46], [0.6, 9.0, 7.4], [11.59, 7.87, 5.84], [3.59, 5.78, 10.23], [1.19, 2.47, 13.02], [12.09, 11.66, 2.28], [2.89, 5.24, 6.61], [1.42, 4.88, 10.16], [3.7, 5.25, 13.71], [10.06, 1.08, 6.51], [4.85, 3.87, 2.91], [12.17, 14.08, 13.92], [0.21, 6.95, 10.21], [4.46, 4.73, 8.28], [12.29, 8.31, 0.95], [4.31, 8.31, 6.91], [12.91, 1.41, 5.0], [2.51, 8.07, 3.68], [9.62, 8.3, 11.7], [8.44, 9.53, 0.4], [5.75, 7.05, 5.66], [5.61, 11.98, 7.9], [8.17, 12.4, 3.23], [0.39, 12.19, 9.77], [1.58, 3.27, 6.53], [11.12, 9.63, 2.61], [12.78, 6.34, 11.79], [12.88, 0.85, 1.86], [3.26, 7.46, 13.2], [11.46, 4.47, 7.69], [1.36, 12.42, 2.55], [3.06, 2.29, 3.19], [7.67, 3.73, 6.19], [11.54, 2.49, 10.91], [9.15, 5.28, 5.23], [12.87, 3.3, 9.14], [10.28, 6.92, 9.79], [7.58, 4.5, 9.66], [2.38, 1.77, 9.8], [4.34, 0.8, 10.73], [5.3, 8.58, 12.8], [13.14, 4.71, 0.64]]}}, "density": {"method": "The volume that VASP's r²SCAN+rVV10 gave after the learned potential's quench.", "known_error": "It was about 4% under the measured density in 32 chalcogenide glasses and films.", "g_per_cm3": 4.04}, "thermal_conductivity": {"method": "Calculated by the harmonic theory of Allen and Feldman, in r²SCAN+rVV10 without spin, by our plane-wave PAW DFT code. That relaxed the cell's atoms again at its volume, to 0.003 eV/Å, and found its force constants by perturbation theory, at 300 eV and Γ. They were interpolated to 4×4×4 wavevectors. The long-ranged forces of the Born charges are left out in this cell, where the filled and empty levels at that k-point, which may be a defect's, lie within 0.5 eV, and the levels there are smeared by 0.05 eV. A mode's diffusivity sums its couplings to the others by the heat flux, and we gave that sum's delta function a Gaussian's standard deviation of 0.4 meV, which is four spacings of the lower half of the modes. The modes have Bose–Einstein statistics, and the structure is frozen at every temperature. Anharmonicity, the long free paths of sound waves, any electrons' heat and a film's interfaces are left out.", "known_error": "It usually reads low, and it failed its check on changes. For about 35 chalcogenide glasses and films at room temperature, it gave a median of about 0.75 of the measured value, and 0.6 to 1.15 for eight in ten. Most bulk selenides read about 0.7, as did Ge₂Sb₂Te₅, the best-measured film, while one laboratory's films and two Te-rich glasses mostly read high. It followed the changes among bulk Ge–Ga–Se glasses, but among like tellurides it did worse than assuming none. Other temperatures are unchecked, and many such glasses soften or crystallise below 600 K.", "at_300_k_w_per_m_k": 0.137, "along_x_y_and_z_at_300_k_w_per_m_k": [0.123, 0.139, 0.15], "by_temperature_w_per_m_k": {"100 K": 0.127, "150 K": 0.133, "200 K": 0.135, "250 K": 0.137, "300 K": 0.137, "400 K": 0.138, "500 K": 0.138, "600 K": 0.139}}, "run_times": ["r²SCAN+rVV10 relaxation, perturbation theory and Allen–Feldman sums in our DFT code (98 atoms): 782 s on 16 vCPUs (AMD EPYC)."]}